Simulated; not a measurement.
{"formula": "C12H10CoN8", "space_group": "P-1", "property": "refractive index and optical absorption", "method": {"name": "r²SCAN+rVV10 by independent particles, moved to HSE06's gap, without excitons, local fields, phonons or spin–orbit coupling", "program": "dft", "known_error": "We have no test on magnets, and in our tests on 54 other crystals with direct gaps over 1.2 eV, it missed the refractive index measured below the gap by 3% on average."}, "notes": ["HSE06 can open a false gap in a magnetic chalcogenide, pnictide or intermetallic compound of V, Cr, Fe, Co or Ni that is really a metal, or make a real gap far too wide: in one of our tests three times the measured one.", "The onsets share the error of HSE06's gap. In our tests on 44 magnetic insulators of 3d metals, HSE06 missed the measured gap, mostly an edge of absorption, by 0.7 eV on average, and was usually too wide.", "The remaining notes are on the crystal's structure and ground state.", "r²SCAN makes azides too stable beside N₂. So an azide can seem stable though the real one would release energy by giving off N₂.", "Without a U, the gap in r²SCAN+rVV10 of a compound with moments on an open d shell can be several times too narrow.", "r²SCAN+rVV10 can choose the wrong magnetic order, or give one to a crystal that really has none."], "caution": "Some of these results are doubtful; see the notes after them.", "values": {"refractive_index_at_long_wavelengths": 1.93, "electronic_permittivity": 3.73, "refractive_index_at_589_nm": 2.02, "refractive_index_at_589_nm_by_polarisation": {"at 45° from c": 1.62, "at 40° from a": 2.0, "another way at 45° from c": 2.36}, "birefringence_at_long_wavelengths": 0.625, "birefringence_at_589_nm": 0.739, "abbe_number": 13, "onset_of_direct_absorption_at_1_per_μm_eV": 2.82, "onset_above_band_gap_eV": 0.05, "onset_of_direct_absorption_at_10_per_μm_eV": 3.77, "direct_absorption_at_589_nm_per_μm": 0, "efficiency_of_an_ideal_solar_cell_0.5_μm_thick_by_direct_absorption_percent": 4.9}, "structure": {"cell": {"a": 8.167, "b": 8.239, "c": 10.08, "alpha": 87.01, "beta": 68.85, "gamma": 77.9}, "sites": [["Co", "2i", 0.1903, 0.4844, 0.0243], ["C", "2i", 0.0092, 0.931, 0.6982], ["C", "2i", 0.0126, 0.3892, 0.3245], ["C", "2i", 0.0979, 0.1485, 0.1872], ["C", "2i", 0.094, 0.6824, 0.5574], ["C", "2i", 0.1081, 0.8454, 0.5707], ["C", "2i", 0.1982, 0.9133, 0.0121], ["C", "2i", 0.2131, 0.06, 0.0545], ["C", "2i", 0.3182, 0.8257, 0.8799], ["C", "2i", 0.3933, 0.598, 0.7297], ["C", "2i", 0.4466, 0.8997, 0.7768], ["C", "2i", 0.4534, 0.1797, 0.353], ["C", "2i", 0.4837, 0.3327, 0.3786], ["N", "2i", 0.0781, 0.3791, 0.9033], ["N", "2i", 0.1041, 0.3103, 0.1984], ["N", "2i", 0.1566, 0.3003, 0.7942], ["N", "2i", 0.2312, 0.2255, 0.6884], ["N", "2i", 0.271, 0.6038, 0.1601], ["N", "2i", 0.2978, 0.6711, 0.8578], ["N", "2i", 0.4151, 0.6343, 0.1181], ["N", "2i", 0.4431, 0.3315, 0.922], ["H", "2i", 0.0121, 0.0602, 0.7091], ["H", "2i", 0.0256, 0.5164, 0.3298], ["H", "2i", 0.0902, 0.8533, 0.0749], ["H", "2i", 0.1649, 0.6119, 0.4583], ["H", "2i", 0.1921, 0.9058, 0.4818], ["H", "2i", 0.319, 0.1212, 0.9895], ["H", "2i", 0.3557, 0.1237, 0.4351], ["H", "2i", 0.3722, 0.4759, 0.715], ["H", "2i", 0.4118, 0.3969, 0.4805], ["H", "2i", 0.4632, 0.0215, 0.7979]], "relaxed_in": "r²SCAN+rVV10", "starting_structure": "a measured one from the Crystallography Open Database"}, "ground_state": {"method": "r²SCAN+rVV10", "program": "dft", "energy_above_hull_meV_per_atom": 303, "magnetic_order": "antiferromagnetic"}, "notes_on_the_results": {"notes": ["Every transition is moved up by 1.44 eV, which makes the least direct gap 2.79 eV, as in HSE06. The band gap in HSE06 is 2.77 eV, and without phonons nothing is absorbed between the two.", "The transition across r²SCAN+rVV10's least direct gap is forbidden or nearly so: its Kane energy 2|p|²/m is under 0.01 eV. The first transition at that point whose mean Kane energy is 1 eV or more lies 1.39 eV higher.", "Some polarisation reaches 1 per μm at 2.79 eV, and at 3.75 eV all of them do, a spread of 0.96 eV. The first polarisation lies at 43° from c and the last at 41° from c, 78° apart. In between, the strongest absorption falls back to 0.38 per μm, at 2.91 eV.", "Up to 10 eV, the mean ε₂, smoothed, has peaks of 5.6 at 4.3 eV, 3.1 at 6.1 eV and 5.0 at 7.4 eV.", "Sunlight (AM1.5G) offers 3.3 mA/cm² above the band gap of 2.77 eV, of which a film 500 nm thick on a mirror, with no reflection at its front, absorbs 2.1. With only the radiative loss of a perfect absorber with that gap, a film's efficiency would be 4.9%. That is as uncertain as the absorption near the edge.", "The shift exceeds the gap that it corrects, so the strength of the absorption near the edge is uncertain. Where that absorption is strong, the index is uncertain too, even at long wavelengths. In a magnet one shift for all transitions is crude, and those within an ion's own shell, which colour many such crystals, are missing. Local fields would lower the index and the absorption most for light polarised perpendicular to its layers. In our tests on four layered semiconductors, that index less the one within the layers was 0.2 to 0.6 too high, so a large birefringence may be half the real one, and a small one many times too small or of the wrong sign."]}, "run_times": {"this_property": ["HSE06 single point with band energies (124 atoms, 4 k-points, bands at 7 k-points, spin-polarised): 5.8 min on 32 vCPUs (AMD EPYC).", "r²SCAN+rVV10 single point with independent-particle optics, 2 runs (124 atoms, 40 k-points, spin-polarised): 22 min (1 k-point for the optics, 167 empty bands) and 2.3 h (318 empty bands) on 32 vCPUs (AMD EPYC).", "Together these used 88 vCPU-hours."]}}